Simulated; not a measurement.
{"formula": "YRh2PtB", "space_group": "P4/mmm", "property": "Raman spectrum", "method": {"name": "harmonic modes at Γ, from force constants by perturbation theory in r²SCAN", "program": "The DFT code, with our own scripts for the modes and their symmetries", "known_error": "In our tests on 8 metals, half of 23 measured Raman lines were met within 2.1%, but three were 13 to 15% off."}, "notes": ["The k-points can move a metal's low modes far: in our tests a denser mesh raised one by half in one metal, and made a large imaginary one real in another.", "The values leave out spin–orbit coupling."], "values": {"lines_allowed_by_symmetry": 0, "strongest_line_cm-1": null, "strongest_line_percent_of_area": null, "strongest_line_efficiency_1e-9_per_cm_per_sr": 0, "total_efficiency_1e-9_per_cm_per_sr": 0, "lines": [], "optical_modes_by_where_symmetry_allows_them": {"infrared": "3A2u + 4Eu", "neither Raman nor infrared": "B2u"}}, "structure": {"cell": {"a": 4.217, "c": 4.192}, "sites": [["Y", "1a", 0, 0, 0], ["Rh", "2e", 0, 0.5, 0.5], ["Pt", "1c", 0.5, 0.5, 0], ["B", "1d", 0.5, 0.5, 0.5]], "relaxed_in": "r²SCAN", "starting_structure": "a calculated one from the Open Quantum Materials Database"}, "ground_state": {"method": "r²SCAN", "program": "dft", "energy_above_hull_meV_per_atom": 0, "magnetic_order": "none"}, "notes_on_the_results": {"notes": ["There is no first-order Raman line. Weaker scattering by pairs of phonons isn't calculated.", "A separate calculation of its harmonic spectrum, by frozen waves, found no imaginary mode at its own wavevectors."]}, "run_times": {"this_property": ["r²SCAN DFPT Γ-point phonons with their ground state (5 atoms, 1,152 k-points): 5.8 min on 16 vCPUs (Intel Xeon)."]}}